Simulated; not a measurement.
{"formula": "Cd2FeGeO4", "space_group": "P1", "property": "effective masses", "method": {"name": "r²SCAN+U without spin–orbit coupling or phonons, as the bare bands' conductivity masses, averaged over each edge's carriers at 300 K", "program": "The DFT code and BoltzTraP2 26.3.1", "known_error": "We have no test on magnets, whose masses depend strongly on the functional and the U."}, "notes": ["A carrier's mass is the harmonic mean over directions.", "The distance to the next band is the least at one k-point, among the states within 0.1 eV of the edge.", "The moments are held in their order, which a real crystal may have lost at 300 K. Another order, even of nearly the same energy, can halve or double a heavy mass.", "These masses can depend strongly on the U, and with the same U two codes differed by a quarter in one of our tests. Real carriers in such a crystal may hop as small polarons, which are left out.", "The remaining notes are on the crystal's structure and ground state.", "In our tests on oxides, the gap in r²SCAN with a U missed measured ones by 0.5 eV on average, and was about as often too wide as too narrow.", "r²SCAN+U can choose the wrong magnetic order, or give one to a crystal that really has none."], "values": {"electron_mass_mₑ": 0.83, "electron_masses_by_direction_mₑ": {"at 6° from a": 0.48, "at 3° from [01−1]": 0.95, "at 6° from [1−1−1]": 2.1}, "electron_density_of_states_mass_mₑ": 0.94, "effective_density_of_conduction_states_at_300_K_per_cm3": 2.3e+19, "distance_to_the_next_conduction_band_of_its_spin_eV": 1.1, "hole_mass_mₑ": 2.0, "hole_masses_by_direction_mₑ": {"at 19° from [1−11]": 1.2, "at 5° from [1−1−1]": 2.1, "at 18° from [110]": 7.1}, "hole_density_of_states_mass_mₑ": 3.8, "effective_density_of_valence_states_at_300_K_per_cm3": 1.9e+20, "distance_to_the_next_valence_band_of_its_spin_eV": 0.22}, "structure": {"cell": {"a": 5.121, "b": 5.21, "c": 5.386, "alpha": 64.24, "beta": 65.43, "gamma": 61.68}, "sites": [["Cd", "1a", 0, 0, 0], ["Cd", "1a", 0.213, 0.2182, 0.2254], ["Fe", "1a", 0.8024, 0.6492, 0.8142], ["Ge", "1a", 0.5069, 0.4673, 0.5311], ["O", "1a", 0.1727, 0.4789, 0.4968], ["O", "1a", 0.4034, 0.6246, 0.8064], ["O", "1a", 0.6597, 0.7136, 0.2064], ["O", "1a", 0.7823, 0.1005, 0.6288]], "relaxed_in": "r²SCAN+U (U = 2.5 eV on Fe)", "starting_structure": "a calculated one from the Alexandria database"}, "ground_state": {"method": "r²SCAN+U", "program": "dft", "energy_above_hull_meV_per_atom": 158, "magnetic_order": "antiferromagnetic"}, "notes_on_the_results": {"notes": ["The magnetic cell is twice as large as the crystal's primitive cell. That folds the bands, so the next band can be the same one, brought from another wavevector."]}, "run_times": {"this_property": ["r²SCAN+U single point with band energies, 6 runs (16 atoms, 196 k-points, spin-polarised): from 22 s (bands at 1 k-point) to 3.0 min (bands at 320 k-points) on 16 vCPUs, summing to 8.2 min.", "BoltzTraP2, band interpolation and Boltzmann transport (16 atoms, 6 bands, 648 irreducible k-points): 11 s on 4 vCPUs (AMD EPYC).", "Together these used 2.2 vCPU-hours."]}}